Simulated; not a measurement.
{"formula": "Ca3LaSe4", "space_group": "Cmmm", "property": "electric field gradients and quadrupole couplings", "method": {"name": "r²SCAN+rVV10", "program": "dft", "known_error": "In our tests on 74 crystals, 83 quadrupole couplings of various elements lay typically 10% from the measured ones, and within 25% four times in five, though small ones can be far off."}, "notes": ["The gradients are for atoms at rest. Vzz is the tensor's principal value of largest size. A coupling is the size of eQVzz/h, for the isotope's tabulated quadrupole moment Q (Stone, IAEA, INDC(NDS)-0833, 2021). A site's number counts its element's sites in the structure's order."], "values": {"sites": {"Ca1": {"Vzz_1e21_V_per_m2": -0.16, "asymmetry": 0.4, "isotope": "43Ca", "quadrupole_coupling_size_MHz": 0.158, "highest_NQR_line_MHz": 0.033}, "Ca2": {"Vzz_1e21_V_per_m2": 0.15, "asymmetry": 0.72, "isotope": "43Ca", "quadrupole_coupling_size_MHz": 0.145, "highest_NQR_line_MHz": 0.029}, "La": {"Vzz_1e21_V_per_m2": -0.67, "asymmetry": 0.45, "Vzz_axis": "along a", "isotope": "139La", "quadrupole_coupling_size_MHz": 3.36, "highest_NQR_line_MHz": 0.705}, "Se1": {"Vzz_1e21_V_per_m2": 2.26, "asymmetry": 0.15}, "Se2": {"Vzz_1e21_V_per_m2": -2.02, "asymmetry": 0.12}}}, "structure": {"cell": {"a": 8.43, "b": 11.904, "c": 4.199}, "sites": [["Ca", "2a", 0, 0, 0], ["Ca", "4f", 0.25, 0.25, 0.5], ["La", "2b", 0.5, 0, 0], ["Se", "4h", 0.2422, 0, 0.5], ["Se", "4i", 0, 0.2471, 0]], "relaxed_in": "r²SCAN+rVV10", "starting_structure": "a calculated one from the Alexandria database"}, "ground_state": {"method": "r²SCAN+rVV10", "program": "dft", "energy_above_hull_meV_per_atom": 43, "magnetic_order": "none"}, "notes_on_the_results": {"notes": ["At Ca1, Ca2, Se1 and Se2, a coarser mesh of k-points may change the gradient by up to a quarter, or by 0.04 × 10²¹ V/m² where it is small."]}, "run_times": {"this_property": ["r²SCAN+rVV10 single point with electric field gradients, 2 runs (8 atoms): 17 s (960 k-points) and 24 s (2,000 k-points) on 16 vCPUs (AMD EPYC)."]}}